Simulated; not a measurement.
{"formula": "Cu2HfTe2S", "space_group": "C2/m", "property": "band gap under pressure", "method": {"name": "r²SCAN, from cells of slightly less and more volume with the shape and atoms relaxed, at 0 K", "program": "dft", "known_error": "In our tests of r²SCAN on nine mostly stiff crystals without moments, the gap's dE/d ln V was on average 1.0 eV from the measured one and its dE/dP 7 meV per GPa, though a soft crystal's error per GPa can be many times that."}, "notes": ["The slopes leave out spin–orbit coupling, which can change them.", "The remaining notes are on the crystal's structure and ground state.", "r²SCAN puts Cu's and Ag's filled d levels too high, so such a compound's gap is typically 0.6 to 1.1 eV too narrow, and can close."], "values": {"gap_slope_with_pressure_meV_per_GPa": -62.4, "gap_slope_with_log_volume_eV": 2.94, "least_direct_gap_slope_with_log_volume_eV": 2.14, "hydrostatic_bulk_modulus_GPa": 47.2}, "structure": {"cell": {"a": 19.547, "b": 3.986, "c": 7.227, "beta": 98.42}, "sites": [["Cu", "4i", 0.0415, 0, 0.1614], ["Cu", "4i", 0.2872, 0, 0.5772], ["Hf", "4i", 0.3608, 0, 0.9498], ["Te", "4i", 0.2505, 0, 0.2161], ["Te", "4i", 0.4209, 0, 0.625], ["S", "4i", 0.083, 0, 0.8789]], "relaxed_in": "r²SCAN", "starting_structure": "a calculated one from the Open Quantum Materials Database"}, "ground_state": {"method": "r²SCAN", "program": "dft", "energy_above_hull_meV_per_atom": 26, "band_gap_eV": 0.56, "band_gap_with_spin_orbit_eV": 0.48, "magnetic_order": "none"}, "notes_on_the_results": {"notes": ["With 2% less and more volume (steps of 0.02 in ln V), and the shape and atoms relaxed, the pressure changes by +1.00 and −0.89 GPa, which is a bulk modulus of 47.2 GPa. Each 1% of volume changes a by 0.26%, b by 0.21% and c by 0.57%, and the angles too.", "The r²SCAN gap changes by −59 meV when squeezed and by +59 meV when stretched, so dE/d ln V is 2.94 eV and dE/dP is −62.4 meV per GPa.", "The least direct gap changes by −42 meV when squeezed and by +44 meV when stretched, so its dE/d ln V is 2.14 eV and its dE/dP is −45.4 meV per GPa."]}, "run_times": {"this_property": ["r²SCAN relaxation in a fixed cell, 7 runs (12 atoms, 144 k-points): from 20 s (3 steps) to 34 s (6 steps) on 16 vCPUs, summing to 2.9 min.", "r²SCAN single point with band energies, 3 runs (12 atoms, 96 k-points): from 11 s (bands at 46 k-points) to 13 s (bands at 45 k-points) on 16 vCPUs (AMD EPYC), summing to 36 s.", "Together these used 56 vCPU-minutes."]}}